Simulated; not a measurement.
{"formula": "CoPd7", "space_group": "I4/mmm", "property": "surface energy and work function", "of": {"face": "(0 0 1)", "terminations": ["2 Pd, with 2 Pd at 2.02 Å and CoPd at 3.91 Å beneath it as cut", "2 Pd, with CoPd at 1.89 Å beneath it as cut"]}, "method": {"name": "r²SCAN on a slab", "program": "dft", "known_error": "In our r²SCAN tests on four faces of Fe and Ni, work functions were 0.25 to 1.0 eV too low, and Fe's mean surface energy matched measurement; other magnets' are untested."}, "notes": ["The slab was started in the crystal's magnetic order, and no other was tried at the face.", "The surface stress is rough: in our test on one face of a metal, it went from 0.8 to 1.9 N/m with the mesh and the thickness.", "The moments are sizes, for each element's outermost atoms, however deep those lie. Each is within a sphere whose radius is about 0.4 of its atom's shortest bond, so a change in that bond at the face changes the value by that alone.", "The cut breaks 53.6 Pd–Pd (2.78 to 2.81 Å) bonds per nm², for the two new faces together.", "The slab's two sides differ, so its energy and stress are their means, and any pair of numbers is in the order of the terminations.", "The slab is bare and stoichiometric. A learned potential (PET-OMat) chose its cut and starting positions, from which r²SCAN relaxed it, with its middle held. A reconstruction may have been missed, and no other thickness was tried.", "The remaining notes are on the crystal's structure and ground state.", "r²SCAN puts the magnetic metals Cr, Fe and Co too low in energy beside many of their compounds, so one that has been made can seem unstable, most of all where that element is among its competing phases.", "r²SCAN can give a metal moments that are too large, or that the real one lacks, and can choose the wrong order."], "values": {"mean_surface_energy_J_per_m2": 1.62, "work_function_eV": [5.11, 4.91], "mean_tensile_surface_stress_averaged_over_directions_N_per_m": 1.7, "outer_atoms_move_out_from_slab_middle_A": [{"Pd": -0.05}, {"Pd": -0.03}], "moment_within_spheres_of_topmost_atoms_μB": [{"Pd": 0.19, "Co": 2.35}, {"Pd": 0.26, "Co": 2.37}], "their_moment_within_spheres_in_the_crystal_μB": [{"Pd": 0.21, "Co": 2.36}, {"Pd": 0.35, "Co": 2.36}]}, "structure": {"cell": {"a": 3.863, "c": 15.661}, "sites": [["Co", "2a", 0, 0, 0], ["Pd", "2b", 0, 0, 0.5], ["Pd", "4e", 0, 0, 0.2513], ["Pd", "8g", 0, 0.5, 0.121]], "relaxed_in": "r²SCAN", "starting_structure": "a calculated one from the Alexandria database", "slab": {"atoms": 16, "thickness_A": 15.7, "surface_cell": {"a": 3.86, "b": 3.86, "gamma": 90.0}}}, "ground_state": {"method": "r²SCAN", "program": "dft", "energy_above_hull_meV_per_atom": 11, "magnetic_order": "ferromagnetic"}, "run_times": {"this_property": ["The learned potential PET-OMat, first guess at the structure, which DFT may not use (8 atoms): 8 s on 4 vCPUs (Intel Xeon).", "The learned potential PET-OMat, screening and relaxations of candidate slabs, 3 runs (at most 96 atoms): from 26 s (1 face) to 3.2 min (14 faces) on 16 vCPUs (AMD EPYC), summing to 4.2 min.", "r²SCAN relaxation in a fixed cell, 4 runs (spin-polarised, cell with vacuum): from 4.1 min (40 atoms, 28 k-points, 4 steps) to 6.0 min (24 atoms, 50 k-points, 5 steps) on 16 vCPUs, summing to 21 min.", "r²SCAN relaxation in a fixed cell (16 atoms, 100 k-points, spin-polarised, cell with vacuum, 4 steps): 4.2 min on 4 vCPUs (Intel Xeon Platinum 8375C).", "r²SCAN single point, 9 runs (spin-polarised): from 40 s (16 atoms, 196 k-points, cell with vacuum) to 7.6 min (24 atoms, 98 k-points, cell with vacuum) on 16 vCPUs, summing to 38 min.", "Together these used 17 vCPU-hours.", "These runs were for 5 cuts of its faces together."]}}